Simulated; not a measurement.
{"formula": "NbV2Ru", "space_group": "P4/mmm", "property": "Mössbauer parameters", "of": {"nucleus": "99Ru"}, "method": {"name": "r²SCAN", "program": "dft", "known_error": "In our tests its isomer shifts missed 11 measured ones by 0.06 mm/s on average, of a range of 1.9."}, "notes": ["The parameters are for atoms at rest. Velocities are for the γ ray of 89.4 keV. The coupling is eQVzz, for the excited level's tabulated quadrupole moment Q of +231 mb (Stone, IAEA, INDC(NDS)-0833, 2021).", "The isomer shift is against Ru metal, from the density at the nucleus by a straight line that is fitted to the measured shifts of 11 sites. Four of those are complex ions, which we calculated in salts of our own choice. We haven't compared this nucleus's calculated couplings with measured ones."], "values": {"sites": {"Ru": {"isomer_shift_mm_per_s": 0.12, "quadrupole_coupling_mm_per_s": 0.56, "Vzz_1e21_V_per_m2": 7.27, "asymmetry": 0, "Vzz_axis": "along c"}}}, "structure": {"cell": {"a": 4.33, "c": 3.054}, "sites": [["Nb", "1a", 0, 0, 0], ["V", "2e", 0, 0.5, 0.5], ["Ru", "1c", 0.5, 0.5, 0]], "relaxed_in": "r²SCAN", "starting_structure": "a calculated one from the Alexandria database"}, "ground_state": {"method": "r²SCAN", "program": "dft", "energy_above_hull_meV_per_atom": 61, "magnetic_order": "none"}, "notes_on_the_results": {"notes": ["By Löwdin's projections, Ru's d orbitals hold 7.31 electrons, and dxy + dx²−y² − (dxz + dyz)/2 − dz² is +0.06, with z along the axis of Vzz. These counts move charge from anions to cations, so they compare only between sites with like neighbours, and to about 0.03 electron. A positive imbalance makes Vzz more positive, but uneven p orbitals, which aren't counted, often outweigh it."]}, "run_times": {"this_property": ["r²SCAN single point with electric field gradients (4 atoms, 16,848 k-points): 17 s on 16 vCPUs (Intel Xeon).", "r²SCAN single point with electric field gradients (4 atoms, 6,800 k-points): 30 s on 4 vCPUs (Intel Xeon).", "r²SCAN single point (4 atoms, 3,630 k-points): 24 s on 4 vCPUs (Intel Xeon).", "Together these used 8.1 vCPU-minutes."]}}